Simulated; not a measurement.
{"material": "amorphous Zr₉₃Ta₇ oxide", "family": "amorphous high-κ oxides", "design": {"base": "Zr", "second": "Ta", "second_percent": 7, "third": null, "third_percent": 0, "fourth": null, "fourth_percent": 0, "nitrogen": 0}, "nominal_atomic_percent": {"O": 67.05, "Ta": 2.31, "Zr": 30.64}, "method": "One cell of this glass, which learned potentials quenched from the melt and DFT then relaxed. One cell's values scatter about the glass's. Springs kept the hot anions from pairing. So fast a quench leaves more disorder than a real glass has, and the composition may really crystallise or unmix. VASP then calculated the cells in r²SCAN+rVV10 at one k-point, without spin. A cell counts as relaxed if no force is over 0.15 eV/Å. A learned potential proposes how the ions follow a strain or a field, and directions in which it slides are pinned. That can leave one cell's modulus a fifth too high. The moduli are Voigt's averages, an upper bound. Neighbours are counted within 1.32 times the cation's usual distance to its three nearest anions, and their means are over the cations. The mean bond length averages each kind of bond's median. The formation energy is from the elements' crystals and molecules, whose runs had their own cutoff and k-meshes, with no correction. The electrons' responses are plain r²SCAN's. The spectrum is of independent electrons on a finer mesh, with the empty bands raised by HSE06's shift. Tauc's line is fitted where α is 30,000 to 200,000 per cm, and no gap is given where it ends well below the cells' lowest transitions. The index is at 633 nm, from ε∞ in a finite field, with that spectrum's dispersion.", "check_against_measurements": {"summary": "Against measurements on dense films and bulk glasses of oxides and oxynitrides, this method's mean error, and its root-mean-square error in a change, were: density 1% low and 5% (45 cases); Young's modulus 18% low and 21% (29 cases); index 1% high and 3% (34 cases); dielectric constant κ 3% low and 37% (76 cases); Tauc gap 13% low and 23% (31 cases, and 1 with no value). Over amorphous materials of all sorts, they were 1% high and 2% for 50 bond lengths, and 1% high and 13% for 53 coordination numbers. No formation energy or thermal conductivity was compared.", "properties": {"density": {"bar": "met", "least_change_taken_as_resolved": "12%"}, "Young's modulus": {"bar": "missed, with an error in a change of 21% (23% among films), against a bar of 11% and 64% for predicting no change", "least_change_taken_as_resolved": "26%"}, "refractive index": {"bar": "missed, with an error in a change of 4.1% among films, against a bar of 3.5% and 19% for predicting no change", "least_change_taken_as_resolved": "7%"}, "dielectric constant κ": {"bar": "missed, with an error in a change of 37% (45% among films), against a bar of 15% and 90% for predicting no change", "least_change_taken_as_resolved": "57%"}, "Tauc gap": {"bar": "missed, with an error in a change of 23%, against a bar of 9% and 39% for predicting no change", "least_change_taken_as_resolved": "26%"}, "mean bond length": {"bar": "missed, with an error in a change of 2.7% among films, against a bar of 2% and 22% for predicting no change", "least_change_taken_as_resolved": "4%"}, "mean coordination number": {"bar": "missed, with an error in a change of 13% (15% among films), against a bar of 10% and 69% for predicting no change", "least_change_taken_as_resolved": "17%"}}}, "known_limit": "In the comparison with measurements, five of nine films with much La or Zr had a calculated κ of 1.6 to 1.8 times the measured one, though two of LaLuO₃ had a third too little. So a rise in κ that comes from adding either may not be real.", "atoms_in_the_cell": {"O": 67, "Ta": 2, "Zr": 31}, "density_g_per_cm3": 5.665, "youngs_modulus_gpa": 129.711, "mean_coordination": 6.606, "mean_bond_length_angstrom": 2.128, "formation_energy_ev_per_atom": -3.619, "static_dielectric_constant": 21.902, "refractive_index": 2.185, "tauc_gap_ev": 5.188, "bulk_modulus_gpa": 96.567, "shear_modulus_gpa": 50.822, "electronic_dielectric_constant": 4.61, "hse06_gap_between_levels_at_gamma_ev": 4.991, "failures": [], "structure_from_the_learned_potential": {"cubic_cell_side_angstrom": 10.762, "positions_angstrom": {"O": [[3.074, 9.75, 1.832], [0.292, 0.273, 7.41], [8.482, 10.493, 9.529], [5.12, 4.752, 4.008], [8.724, 0.089, 4.792], [7.817, 3.104, 1.207], [6.413, 2.229, 3.718], [1.293, 5.891, 7.908], [8.736, 6.936, 5.836], [9.223, 2.43, 3.607], [7.541, 5.162, 2.882], [10.549, 0.96, 9.916], [8.486, 2.972, 9.326], [0.534, 7.387, 4.857], [10.476, 8.417, 7.214], [10.339, 6.348, 2.294], [3.196, 6.356, 5.84], [9.31, 2.63, 6.356], [4.461, 1.4, 2.327], [2.318, 1.468, 10.643], [7.057, 3.824, 6.034], [5.827, 6.904, 1.685], [0.706, 3.528, 8.71], [6.773, 0.981, 10.602], [6.388, 7.109, 4.481], [2.443, 9.242, 6.46], [2.857, 6.459, 2.812], [3.886, 5.203, 8.314], [8.747, 0.716, 1.58], [3.541, 0.754, 4.801], [5.059, 8.434, 7.055], [10.32, 3.164, 0.616], [4.028, 3.221, 6.016], [8.601, 5.501, 0.476], [8.728, 8.487, 3.438], [0.389, 9.94, 4.495], [5.331, 10.632, 8.145], [5.727, 2.868, 8.653], [3.073, 7.602, 8.477], [4.531, 8.348, 3.223], [5.982, 9.821, 4.628], [6.092, 10.138, 1.898], [2.436, 4.29, 0.041], [6.229, 5.164, 9.68], [7.962, 9.212, 6.794], [8.933, 5.329, 8.253], [1.453, 2.463, 6.566], [5.32, 3.525, 0.937], [4.722, 8.902, 10.237], [1.72, 9.962, 9.329], [0.855, 0.931, 1.896], [10.616, 9.319, 0.493], [2.097, 7.829, 0.338], [0.231, 6.038, 10.483], [1.32, 4.766, 5.347], [2.888, 3.353, 2.848], [0.527, 3.98, 2.86], [6.88, 8.035, 9.072], [9.493, 7.9, 9.442], [2.965, 0.649, 7.536], [6.357, 1.061, 6.322], [0.749, 1.582, 4.339], [7.831, 8.4, 0.925], [4.152, 6.216, 10.583], [6.613, 6.086, 7.309], [3.208, 2.851, 8.545], [9.483, 4.84, 4.419]], "Ta": [[8.788, 1.482, 10.581], [6.246, 9.828, 6.491]], "Zr": [[5.178, 6.885, 8.674], [1.402, 1.636, 8.674], [6.728, 9.607, 10.467], [9.707, 7.487, 0.711], [4.347, 10.424, 3.304], [2.141, 6.24, 9.833], [10.085, 0.566, 3.243], [1.655, 2.862, 1.376], [7.231, 4.154, 8.047], [3.527, 9.556, 8.29], [6.819, 8.395, 2.868], [4.656, 1.815, 7.356], [7.865, 1.914, 5.196], [6.642, 5.135, 1.019], [1.053, 5.902, 3.584], [3.869, 7.797, 1.251], [9.324, 4.275, 2.289], [8.407, 7.263, 7.83], [10.05, 4.435, 9.718], [4.324, 3.954, 9.931], [1.569, 7.436, 6.598], [2.436, 4.29, 7.044], [4.392, 6.532, 4.278], [10.346, 9.735, 8.947], [1.607, 0.386, 5.779], [10.721, 3.252, 5.118], [4.361, 2.875, 3.988], [9.582, 8.805, 5.217], [6.374, 1.718, 1.7], [7.586, 5.507, 4.932], [1.616, 10.338, 0.607]]}}, "structure_relaxed_by_dft": {"cubic_cell_side_angstrom": 10.77, "positions_angstrom": {"O": [[3.09, 9.754, 1.826], [0.298, 0.27, 7.414], [8.492, 10.5, 9.536], [5.141, 4.756, 4.017], [8.74, 0.086, 4.798], [7.803, 3.123, 1.239], [6.394, 2.203, 3.717], [1.302, 5.887, 7.912], [8.735, 6.952, 5.835], [9.222, 2.431, 3.616], [7.55, 5.197, 2.89], [10.56, 0.952, 9.934], [8.48, 2.977, 9.358], [0.54, 7.387, 4.854], [10.487, 8.406, 7.217], [10.355, 6.346, 2.293], [3.204, 6.358, 5.835], [9.32, 2.612, 6.366], [4.431, 1.419, 2.321], [2.318, 1.464, 10.653], [7.077, 3.819, 6.031], [5.822, 6.902, 1.697], [0.692, 3.52, 8.734], [6.784, 0.982, 10.604], [6.392, 7.128, 4.486], [2.44, 9.252, 6.475], [2.866, 6.475, 2.805], [3.898, 5.204, 8.304], [8.77, 0.725, 1.577], [3.554, 0.763, 4.814], [5.068, 8.441, 7.069], [10.319, 3.17, 0.634], [4.034, 3.228, 6.024], [8.611, 5.502, 0.475], [8.74, 8.5, 3.433], [0.399, 9.944, 4.497], [5.335, 10.636, 8.156], [5.731, 2.874, 8.658], [3.066, 7.601, 8.476], [4.54, 8.364, 3.226], [5.996, 9.831, 4.624], [6.092, 10.167, 1.899], [2.433, 4.286, 0.042], [6.233, 5.173, 9.686], [7.976, 9.218, 6.805], [8.937, 5.329, 8.268], [1.454, 2.46, 6.571], [5.319, 3.53, 0.929], [4.722, 8.905, 10.233], [1.713, 9.967, 9.333], [0.867, 0.936, 1.903], [10.623, 9.323, 0.527], [2.1, 7.837, 0.324], [0.23, 6.049, 10.484], [1.317, 4.771, 5.357], [2.886, 3.399, 2.857], [0.522, 3.973, 2.883], [6.893, 8.035, 9.072], [9.51, 7.91, 9.447], [2.969, 0.65, 7.55], [6.371, 1.051, 6.334], [0.749, 1.58, 4.342], [7.822, 8.412, 0.914], [4.151, 6.21, 10.583], [6.622, 6.076, 7.307], [3.212, 2.849, 8.55], [9.487, 4.841, 4.441]], "Ta": [[8.792, 1.474, 10.588], [6.261, 9.834, 6.489]], "Zr": [[5.179, 6.89, 8.664], [1.403, 1.641, 8.686], [6.718, 9.611, 10.456], [9.712, 7.498, 0.711], [4.358, 10.437, 3.296], [2.143, 6.241, 9.84], [10.096, 0.562, 3.244], [1.649, 2.865, 1.385], [7.237, 4.148, 8.051], [3.527, 9.56, 8.304], [6.827, 8.412, 2.864], [4.659, 1.81, 7.362], [7.869, 1.913, 5.189], [6.656, 5.138, 1.016], [1.06, 5.9, 3.581], [3.861, 7.789, 1.261], [9.321, 4.277, 2.306], [8.423, 7.264, 7.839], [10.052, 4.442, 9.74], [4.325, 3.968, 9.93], [1.573, 7.436, 6.607], [2.442, 4.289, 7.038], [4.406, 6.542, 4.273], [10.357, 9.753, 8.942], [1.621, 0.391, 5.782], [10.727, 3.25, 5.127], [4.36, 2.888, 3.987], [9.602, 8.808, 5.217], [6.343, 1.735, 1.677], [7.59, 5.517, 4.937], [1.619, 10.342, 0.608]]}}, "run_times": ["melt and quench on the learned potential PET-MAD-S 1.6 (with VASP's single points, to correct its pressure), 6 runs (97 to 101 atoms): 5,037 to 8,434 s each on 4 vCPUs (AMD EPYC).", "r²SCAN+rVV10 relaxation in VASP, 6 runs (97 to 101 atoms): 297 to 1,126 s each on 16 vCPUs (AMD EPYC, Intel Xeon).", "r²SCAN response to a field in VASP, 4 runs (97 to 100 atoms): 1,077 to 2,203 s each on 16 vCPUs (AMD EPYC, Intel Xeon).", "r²SCAN+rVV10 force constants in VASP, 4 runs (97 to 100 atoms): 565 to 849 s each on 16 vCPUs (AMD EPYC).", "r²SCAN+rVV10 elastic constants in VASP, 6 runs (97 to 101 atoms): 706 to 1,399 s each on 16 vCPUs (AMD EPYC, Intel Xeon).", "HSE06 levels in VASP, 4 runs (97 to 100 atoms): 235 to 419 s each on 16 vCPUs (AMD EPYC).", "r²SCAN optical spectrum in VASP, 4 runs (97 to 100 atoms): 890 to 1,074 s each on 16 vCPUs (AMD EPYC, Intel Xeon)."]}